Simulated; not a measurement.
{"formula": "ScInSe2", "space_group": "R3m", "property": "point defect", "of": {"defect": "interstitial H"}, "method": {"name": "HSE06 supercell at one k-point, with the atoms held where r²SCAN+rVV10 left them after a search in PBEsol, and corrected for its size", "program": "VASP 6.6.1, with our DFT code for the band gap and the permittivities, and pydefect 0.10.1 for the correction", "known_error": "Hydrogen's levels were 0.09 eV from measured ones on average in eight semiconductors; those tests had no host whose gap r²SCAN closes."}, "notes": ["A shallow level's depth isn't the hybrid's own, since the model takes its mass and permittivity from the study in r²SCAN."], "caution": "Some of these results are doubtful; see the notes after them.", "structure": {"cell": {"a": 3.869, "c": 23.192}, "sites": [["Sc", "3a", 0, 0, 0], ["In", "3a", 0, 0, 0.168], ["Se", "3a", 0, 0, 0.3999], ["Se", "3a", 0, 0, 0.6007]], "relaxed_in": "r²SCAN+rVV10", "starting_structure": "a calculated one from the Alexandria database"}, "values": {"host_band_gap_eV": 0.4, "stable_charges": [0, -1], "transition_levels": [{"charges": "0/-1", "above_valence_band_eV": 0.0, "below_conduction_band_eV": 0.4, "kind": "shallow acceptor"}]}, "ground_state": {"method": "r²SCAN+rVV10", "program": "our DFT code", "energy_above_hull_meV_per_atom": 46, "magnetic_order": "none"}, "notes_on_the_results": {"notes": ["Charges from +1 to −1 were calculated, in a supercell of 48 atoms whose images lie 11.2 Å apart. There, at one mean-value k-point, away from Γ, VASP relaxed 13 defect structures with PBEsol, and then, with r²SCAN+rVV10, the best at each charge that the defect held. A relaxation stops, often at its first step in the second functional, once it is predicted to gain under 4 meV more in the first or 8 meV in the second, and that gain is counted. One that runs out of steps may have up to 50 meV left. The size correction (after Kumagai and Oba) uses a static permittivity of 31 to 83 by axis. That permittivity may not be converged.", "VASP then ran HSE06 on two of the defect's structures and on the perfect cell, with the atoms held. Those are the states that were stable in r²SCAN or might become so, and the hybrid hasn't tested any other charge. The valence-band top is the perfect cell's highest level, moved by r²SCAN's step from its k-point to the true top, and the gap of 0.4 eV is HSE06's by our DFT code.", "As the Fermi level rises through the gap, the defect's charge goes from 0 to −1. (0/−1) is shallow: no deeper state of its hole was found, and a hydrogen-like model with a calculated band mass of 0.23 free-electron masses binds it by under 0.01 eV. No positive state was found to be stable in the gap.", "Counting from the valence-band top, the study from r²SCAN+rVV10's energies, in the same gap, has (0/−1) shallow, under 0.01 eV from the valence-band top by a hydrogen-like model.", "At a charge of −1, it has 3 In at 2.03 to 2.11 Å.", "Only its likeliest places were calculated, so a lower one may have been missed. With so narrow a gap in r²SCAN the bands are far from parabolic, so the band mass is rough, and so is a shallow level's depth. Only the nearest neighbours are listed, so longer bonds may be left out.", "The remaining notes are on the crystal's structure and ground state.", "Another structure of this formula, one built by analogy with a form of TlScSe₂, in space group R-3m, lies 10 meV per atom below the crystal.", "In r²SCAN+rVV10, a gap as narrow as this crystal's is often half the real one, or less."]}, "run_times": {"this_property": ["Our DFT code, r²SCAN single point, 3 runs (4 atoms): from 7 s (100 k-points) to 36 s (2,646 k-points) on 4 vCPUs (AMD EPYC), summing to 52 s.", "Our DFT code, r²SCAN single point with band energies, 3 runs (4 atoms, 256 k-points): from 11 s (bands at 19 k-points) to 20 s (bands at 151 k-points) on 4 vCPUs (AMD EPYC), summing to 43 s.", "Our DFT code, HSE06 single point with band energies (4 atoms, 196 k-points, bands at 2 k-points): 53 s on 16 vCPUs (AMD EPYC).", "Our DFT code, r²SCAN single point with band energies (4 atoms, 256 k-points, bands at 4 k-points): 7 s on 4 vCPUs (AMD EPYC).", "Our DFT code, r²SCAN DFPT Γ-point phonons, permittivity and Born charges with their ground state (4 atoms, 256 k-points, 500-point k-mesh for the density and further k-points of its own for the field's response): 35 s on 16 vCPUs (AMD EPYC).", "Our DFT code, r²SCAN DFPT Γ-point phonons with their ground state (4 atoms, 1,323 k-points): 27 s on 16 vCPUs (AMD EPYC).", "pydefect, finite-size charge corrections, 14 runs: 2 to 4 s each on 4 vCPUs, summing to 34 s.", "Its runs, timed or not, include those on the perfect crystal, and the semilocal search for the defect's structures."]}}